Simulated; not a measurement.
{"formula": "RbBaF6", "space_group": "Pm-3", "property": "effective masses", "method": {"name": "r²SCAN without spin–orbit coupling or phonons, as the bare bands' conductivity masses, averaged over each edge's carriers at 300 K", "program": "The DFT code and BoltzTraP2 26.3.1"}, "notes": ["The distance to the next band is the least at one k-point, among the states within 0.1 eV of the edge.", "The masses are averaged over magnetic domains.", "The moments are held in their order, which a real crystal may have lost at 300 K. Another order, even of nearly the same energy, can halve or double a heavy mass.", "The remaining notes are on the crystal's structure and ground state.", "Where the moments lie on non-metals, the gap in r²SCAN can be far narrower than a hybrid functional's.", "r²SCAN can choose the wrong magnetic order, or give one to a crystal that really has none."], "caution": "Some of these results are doubtful; see the notes after them.", "structure": {"cell": {"a": 5.133}, "sites": [["Rb", "1a", 0, 0, 0], ["Ba", "1b", 0.5, 0.5, 0.5], ["F", "6f", 0.3087, 0, 0.5]], "relaxed_in": "r²SCAN", "starting_structure": "a calculated one from the Alexandria database"}, "values": {"electron_mass_mₑ": 43, "electron_density_of_states_mass_mₑ": 31, "effective_density_of_conduction_states_at_300_K_per_cm3": 4.4e+21, "distance_to_the_next_conduction_band_of_its_spin_eV": 0.0, "hole_mass_mₑ": 29, "hole_density_of_states_mass_mₑ": 21, "effective_density_of_valence_states_at_300_K_per_cm3": 2.3e+21, "distance_to_the_next_valence_band_of_its_spin_eV": 0.0}, "ground_state": {"method": "r²SCAN", "program": "dft", "energy_above_hull_meV_per_atom": 0, "magnetic_order": "antiferromagnetic"}, "notes_on_the_results": {"notes": ["The gap of these bands, 2.41 eV, is well under HSE06's, 4.41, so their edges may be other states than the real ones, or have other shapes.", "The magnetic cell is twice as large as the crystal's primitive cell. That folds the bands, so the next band can be the same one, brought from another wavevector.", "A check of the slopes at some points suggests that the interpolation makes the electrons about 9% too heavy."], "on_the_method": {"known_error": "We have no test on magnets or on bands as narrow as its electrons' and holes', whose masses depend strongly on the functional, and whose real carriers often hop as small polarons."}}, "run_times": {"this_property": ["r²SCAN single point with band energies, 4 runs (16 atoms, 5×5×5 k-mesh, spin-polarised): from 12 s (bands at 40 k-points) to 50 s (bands at 320 k-points) on 16 vCPUs (AMD EPYC), summing to 1.9 min.", "BoltzTraP2, band interpolation and Boltzmann transport (16 atoms, 24 bands, 79 irreducible k-points): 10 s on 4 vCPUs (Intel Xeon).", "Together these used 30 vCPU-minutes."]}}